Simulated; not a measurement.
{"material": "amorphous La₅₃Te₄₇ oxide", "nominal_atomic_percent": {"La": 19.38, "O": 63.44, "Te": 17.18}, "how_its_cells_were_made": "The learned potential PET-MAD-S 1.6 cooled 6 melts of about 101 atoms (starting temperature 3400 to 3800 K) at 75 to 250 K/ps, with its pressure corrected to DFT's, to 45% of their starting temperature, and then to 300 K in a few ps. VASP, in r²SCAN+rVV10 without spin, then relaxed each glass's atoms and volume at 0 K. Springs kept the hot anions from pairing. So fast a quench leaves more disorder than a real glass has, and the composition may really crystallise or unmix.", "cells": 6, "density": {"method": "The volume that VASP's r²SCAN+rVV10 gave after the learned potential's quench.", "known_error": "It was 4% from the measured density (root mean square) in 45 oxide glasses and dense films.", "g_per_cm3": 5.8}, "thermal_conductivity": {"method": "Calculated by the harmonic theory of Allen and Feldman, in r²SCAN+rVV10 without spin, by our plane-wave PAW DFT code. That relaxed each cell's atoms again at its volume, to 0.003 eV/Å, and found its force constants by perturbation theory, at 500 eV and Γ. They were interpolated to 4×4×4 wavevectors, with the long-ranged forces of the Born charges. A mode's diffusivity sums its couplings to the others by the heat flux, and we gave that sum's delta function a Gaussian's standard deviation of 0.76 to 0.84 meV, which is four spacings of the lower half of the modes. The modes have Bose–Einstein statistics, and the structure is frozen at every temperature. Anharmonicity, the long free paths of sound waves, any electrons' heat and a film's interfaces are left out.", "known_error": "It usually reads low, and it failed its check on films. For about 55 bulk oxide glasses at room temperature, it gave a median 0.8 of the measured value, and 0.65 to 1.1 for eight in ten. About a quarter of those were measured as diffusivities, which we multiplied by our own heat capacities. For 19 oxide and nitride films the median was 0.8 too, but that range was 0.5 to 1.6, and it predicted the changes between one laboratory's films no better than assuming none. In–Zn and In–Ga–Zn oxides read 0.45 to 0.75, and no oxide of Hf or Zr could be checked. Other temperatures are nearly unchecked, and the cold values can be much lower still, as Si₃N₄'s was at 100 K.", "numerical_tests": "In tests on three to fourteen oxide cells each, other k-points, a higher cutoff or HSE06 moved the value at 300 K by under 2%. Twice the atoms moved Al₂O₃'s by 2%, and SiO₂'s by −1 ± 8%. VASP's force constants, with our own sum, agreed within 3% in two cells.", "cautions": ["Some of these results are doubtful; see the notes after them."], "at_300_k_w_per_m_k": 0.532, "its_standard_error_over_the_cells": 0.01, "by_cell_at_300_k_w_per_m_k": {"1": 0.546, "2": 0.501, "3": 0.524, "4": 0.498, "5": 0.545, "6": 0.577}, "thermal_diffusivity_at_300_k_mm2_per_s": 0.266, "by_temperature_w_per_m_k": {"100 K": 0.326, "150 K": 0.412, "200 K": 0.468, "250 K": 0.506, "300 K": 0.532, "400 K": 0.563, "500 K": 0.581, "600 K": 0.591}, "notes_on_the_results": {"cautions": ["In cells 3 and 4, some interpolated modes away from Γ are imaginary, and are left out."]}}, "minimum_thermal_conductivity": {"method": "Cahill and Pohl's formula, for comparison, with the speeds of sound from Voigt's averages of VASP's r²SCAN+rVV10 elastic constants. For those a learned potential proposed how the ions follow a strain.", "known_error": "For about 75 oxides and nitrides, the value at 300 K was a median 1.0 times the measured one, and 0.7 to 1.6 for eight in ten. Such cells' Young's moduli average about a fifth under the measured ones, so the speeds are probably a tenth low.", "longitudinal_and_transverse_speeds_km_per_s": [3.48, 1.83], "at_300_k_w_per_m_k": 0.58, "at_high_temperature_w_per_m_k": 0.6}, "thermodynamics": {"method": "Our harmonic sums over the same r²SCAN+rVV10 modes of our DFT code, at constant volume.", "known_error": "They weren't checked against measurements. They leave out anharmonicity, expansion, the glass transition and the configurational entropy.", "heat_capacity_j_per_g_k": {"100 K": 0.181, "150 K": 0.245, "200 K": 0.29, "250 K": 0.322, "300 K": 0.344, "400 K": 0.373, "500 K": 0.389, "600 K": 0.398}, "vibrational_entropy_at_300_k_j_per_k_and_mole_of_atoms": 25.8, "zero_point_energy_mev_per_atom": 55.5}, "vibrations": {"method": "Our sums over the same harmonic r²SCAN+rVV10 modes and Allen–Feldman diffusivities of our DFT code, with the cells pooled. A participation ratio is 1 where all atoms share a mode's energy equally.", "known_error": "They weren't checked against measurements. In four cells of various glasses, VASP's wavenumbers agreed within about 5 cm⁻¹ (root mean square). So small a cell describes the lowest band poorly, and overstates a localised mode's participation ratio.", "columns": ["per cent of the modes", "their mean diffusivity in mm²/s", "per cent of the conductivity at 300 K", "their mean participation ratio at Γ", "per cent of the infrared intensity at Γ, by the Born charges of every cell"], "by_wavenumber_per_cm": {"0 to 50": [4.5, 0.568, 11.7, 0.27, 0.4], "50 to 100": [12.9, 0.36, 21.2, 0.31, 2.1], "100 to 150": [13.4, 0.286, 17.2, 0.35, 4.7], "150 to 200": [11.6, 0.24, 12.1, 0.39, 6.9], "200 to 250": [8.8, 0.193, 7.1, 0.35, 8.3], "250 to 300": [7.2, 0.193, 5.5, 0.28, 11.4], "300 to 350": [7.5, 0.215, 6.1, 0.29, 16.4], "350 to 400": [7.1, 0.241, 6.1, 0.28, 11.2], "400 to 450": [4.5, 0.269, 4.0, 0.25, 4.2], "450 to 500": [3.8, 0.256, 3.0, 0.2, 3.4], "500 to 550": [2.7, 0.144, 1.1, 0.12, 2.7], "550 to 600": [1.9, 0.123, 0.6, 0.07, 4.6], "600 to 650": [3.4, 0.147, 1.1, 0.1, 8.9], "650 to 700": [4.5, 0.193, 1.8, 0.15, 8.6], "700 to 750": [4.1, 0.15, 1.1, 0.12, 4.4], "750 to 800": [2.1, 0.073, 0.3, 0.06, 1.7], "800 to 850": [0.1, 0.008, 0.0, 0.02, 0.1]}}, "dielectric_response": {"method": "Perturbation theory in r²SCAN+rVV10 by our DFT code, on a shifted 2×2×2 mesh, with the ions' part from the harmonic modes at Γ. One soft mode can dominate that part in a cell, so these are medians over every cell.", "known_error": "These weren't themselves checked against measurements. In 356 oxide cells both constants were a median 2% above those of a method in VASP, whose static constant erred by about 25% against measured oxides. That one was 1.6 to 1.8 times too high for five of nine films with much La or Zr, and only 0.4 to 0.6 of the four highest measured constants, those of Nb₂O₅, SrTa₂O₆, LaLuO₃ and a bismuth borate.", "electronic_dielectric_constant": 4.11, "static_dielectric_constant": 19.1, "mean_born_charges_e": {"La": 4.21, "O": -2.24, "Te": 3.53}}, "notes_on_the_results": {"remarks": ["1 of the 6 melts showed Bragg peaks at first, and ended amorphous only when cooled again, faster."]}, "run_times": ["r²SCAN+rVV10 relaxation, perturbation theory with a field and Allen–Feldman sums in our DFT code, 6 runs (96 to 104 atoms): 806 to 1,093 s each on 16 vCPUs (AMD EPYC)."]}